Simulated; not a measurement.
{"material": "Al₃Sc(111) on ZrC(001) (rock salt structure)", "family": "metal films on conducting carbides and nitrides", "design": {"metal": "Al3Sc(111)", "substrate": "ZrC(001)"}, "interface": "Al₃Sc(111) on ZrC(001) (rock salt structure)", "metal_structure": "L1₂", "model": "A clean film on a clean face, at 0 K. It is strained to a common cell with at least six of its atoms to a layer, and never to a smaller one or a multiple of that, even where the two lattices match, so it usually meets the face at many different sites. The work of adhesion is the work to part them, or twice the metal's surface energy if that is less. The contact angle follows from it by the Young–Dupré equation.", "method": "r²SCAN+rVV10 with PAW at 450 eV, in the DFT code. The learned potential PET-MAD searched for the face's reconstruction and the film's placing, and DFT relaxed the lowest that it found, with the ceramic's lower half held and the film's outer layers rigid. There is no dipole correction. Each material's crystal and surface energy, and an insulator's band edges, were calculated once beforehand, and aren't among this design's timed runs.", "check_against_measurements": {"summary": "The work of adhesion was compared with published wetting, mostly read at second hand (Samsonov 1980, Xiao 1996, Nicholas 1998, Frage 2002, and others). Nearly all is of liquid drops, whose works were divided by 0.78, the median ratio of the liquids' measured tensions to the calculated surface energies. Only six pairs on these crystals were scored, too few for a verdict. Changes between Ag, Cu, Co and Ni on TiN were 0.89 J/m² off, against 1.68 for predicting none. The one change of substrate was 2.7 J/m² off, against a single doubtful angle for Co on ZrN, so the least change is supported only for a change of metal. On TiN and TiC, Ag, Cu, Co and Sn came out 0.5 to 1.2 J/m² too high. Pairs that reacted in the laboratory or were disputed were left out, though some are allowed here, such as Co on TiC. The angle was not scored, and the height is unchecked. Those six are all on the rock salt structure. Two that were found later, Cu on Mo₂C and Ag on Ti₂SnC, were missed by 0.1 and 0.2 J/m². The second was calculated to wet fully, so its value is just twice silver's surface energy. The other structures are unchecked, as are films of Sb, Bi and compounds.", "properties": {"work of adhesion": {"bar": "missed, with an error in a change of 1.30 J/m² where at most 0.45 was allowed, on 4 independent changes where 8 were needed", "least_change_taken_as_resolved": "1.5 J/m²"}}}, "known_limit": "The work to part is the strained film's, while the metal's surface energy is the unstrained one. The contact angle, the cap on the work of adhesion and any interface energy therefore mix the two, and may be biased where the strain changes the film's area by over 5%, as it does in this cell. The size of that bias wasn't calculated.", "warnings": ["The film is perfectly ordered, and none of its elements is let gather at a face. Its contact angle is only formal."], "work_of_adhesion_J_per_m2": 2.09, "work_to_part_J_per_m2": 2.09, "work_to_part_before_sides_relax_J_per_m2": 2.93, "work_to_part_by_PET_MAD_J_per_m2": 1.94, "given_back_as_sides_relax_J_per_m2": {"film": 0.79, "ceramic": 0.05}, "contact_angle_degrees": 67, "metal_surface_energy_J_per_m2": 1.5, "ceramic_surface_energy_mean_of_both_faces_J_per_m2": 2.0, "first_layer_above_highest_ceramic_atom_angstrom": 2.44, "first_layer_to_nearest_ceramic_atom": {"Al–Zr": {"least_angstrom": 2.8, "mean_angstrom": 3.0, "film_atoms": 15, "film_atoms_near_the_least": 15, "near_means_within_angstrom": 0.35}, "Al–C": {"least_angstrom": 2.02, "mean_angstrom": 2.69, "film_atoms": 15, "film_atoms_near_the_least": 9, "near_means_within_angstrom": 0.35}, "Sc–Zr": {"least_angstrom": 3.17, "mean_angstrom": 3.28, "film_atoms": 5, "film_atoms_near_the_least": 5, "near_means_within_angstrom": 0.35}, "Sc–C": {"least_angstrom": 2.4, "mean_angstrom": 3.04, "film_atoms": 5, "film_atoms_near_the_least": 3, "near_means_within_angstrom": 0.35}}, "in_the_top_angstrom_of_a_cell_of_the_bare_face": "1 C and 1 Zr", "area_angstrom2": 132.7, "film_principal_strains": [-0.0218, -0.0587], "angle_as_laid_between_film_shortest_in_plane_bond_and_face_shortest_repeat_degrees": 14.0, "k_mesh": [3, 2, 1], "crystals": ["Al₃Sc is indexed in Pm-3m, with a = 4.079 Å, as DFT relaxed it. It started from the Materials Project's entry mp-2121, which PET-MAD relaxed first."], "structure_relaxed_by_PET_MAD": {"cell_angstrom": [[6.651, 6.651, 0.0], [-13.302, 6.651, 0.0], [0.0, 0.0, 27.955]], "elements": ["Zr", "Zr", "Zr", "Zr", "Zr", "Zr", "Zr", "Zr", "Zr", "Zr", "Zr", "Zr", "C", "C", "C", "C", "C", "C", "C", "C", "C", "C", "C", "C", "Zr", "Zr", "Zr", "Zr", "Zr", "Zr", "Zr", "Zr", "Zr", "Zr", "Zr", "Zr", "C", "C", "C", "C", "C", "C", "C", "C", "C", "C", "C", "C", "Zr", "Zr", "Zr", "Zr", "Zr", "Zr", "Zr", "Zr", "Zr", "Zr", "Zr", "Zr", "C", "C", "C", "C", "C", "C", "C", "C", "C", "C", "C", "C", "Zr", "Zr", "Zr", "Zr", "Zr", "Zr", "Zr", "Zr", "Zr", "Zr", "Zr", "Zr", "C", "C", "C", "C", "C", "C", "C", "C", "C", "C", "C", "C", "Al", "Al", "Al", "Al", "Al", "Al", "Al", "Al", "Al", "Al", "Al", "Al", "Al", "Al", "Al", "Sc", "Sc", "Sc", "Sc", "Sc", "Al", "Al", "Al", "Al", "Al", "Al", "Al", "Al", "Al", "Al", "Al", "Al", "Al", "Al", "Al", "Sc", "Sc", "Sc", "Sc", "Sc", "Al", "Al", "Al", "Al", "Al", "Al", "Al", "Al", "Al", "Al", "Al", "Al", "Al", "Al", "Al", "Sc", "Sc", "Sc", "Sc", "Sc", "Al", "Al", "Al", "Al", "Al", "Al", "Al", "Al", "Al", "Al", "Al", "Al", "Al", "Al", "Al", "Sc", "Sc", "Sc", "Sc", "Sc"], "positions_angstrom": [[-8.314, 8.314, 5.564], [-4.988, 4.988, 5.564], [-4.988, 8.314, 5.564], [-4.988, 11.639, 5.564], [-1.663, 4.988, 5.564], [-1.663, 8.314, 5.564], [-8.314, 4.988, 5.564], [1.663, 1.663, 5.564], [1.663, 4.988, 5.564], [1.663, 8.314, 5.564], [4.988, 4.988, 5.564], [-1.663, 1.663, 5.564], [-9.976, 6.65, 5.5], [0.0, 9.976, 5.5], [-6.651, 6.65, 5.5], [-6.651, 9.976, 5.5], [-3.325, 3.324, 5.5], [-3.325, 6.65, 5.5], [-3.325, 9.976, 5.5], [-6.651, 13.301, 5.5], [0.0, 3.324, 5.5], [0.0, 6.65, 5.5], [-9.976, 9.976, 5.5], [3.326, 6.65, 5.5], [-9.977, 6.651, 7.834], [-6.651, 3.326, 7.834], [-6.651, 6.651, 7.834], [-6.651, 9.977, 7.834], [-3.326, 3.326, 7.834], [-3.326, 6.651, 7.834], [-3.326, 9.977, 7.834], [0.0, 0.0, 7.834], [-0.0, 3.326, 7.834], [-0.0, 6.651, 7.834], [3.326, 3.326, 7.834], [3.326, 6.651, 7.834], [-8.314, 8.314, 7.834], [-4.988, 4.988, 7.834], [-4.988, 8.314, 7.834], [-4.988, 11.639, 7.834], [-1.663, 4.988, 7.834], [-1.663, 8.314, 7.834], [-8.314, 4.988, 7.834], [1.663, 1.663, 7.834], [1.663, 4.988, 7.834], [1.663, 8.314, 7.834], [4.988, 4.988, 7.834], [-1.663, 1.663, 7.834], [-8.321, 8.317, 10.187], [-4.986, 4.991, 10.181], [-4.987, 8.313, 10.18], [-4.985, 11.641, 10.181], [-1.666, 5.013, 10.176], [-1.659, 8.307, 10.186], [-8.314, 4.989, 10.179], [1.687, 1.66, 10.175], [1.66, 4.986, 10.154], [1.644, 8.323, 10.162], [4.997, 4.97, 10.163], [-1.653, 1.672, 10.144], [-9.983, 6.645, 10.229], [-6.644, 3.324, 10.227], [-6.648, 6.645, 10.17], [-6.649, 9.98, 10.228], [-3.328, 3.334, 10.209], [-3.328, 6.641, 10.228], [-3.328, 9.976, 10.17], [0.011, -0.005, 10.21], [0.008, 3.331, 10.163], [-0.006, 6.657, 10.198], [3.334, 3.316, 10.197], [3.323, 6.645, 10.142], [-9.99, 6.658, 12.553], [0.019, 9.958, 12.529], [-6.675, 6.673, 12.402], [-6.667, 9.993, 12.529], [-3.289, 3.302, 12.44], [-3.316, 6.636, 12.553], [-3.3, 9.95, 12.401], [-6.672, 13.336, 12.442], [0.021, 3.346, 12.385], [0.014, 6.652, 12.494], [-9.975, 9.989, 12.495], [3.318, 6.641, 12.329], [-8.289, 8.284, 12.651], [-5.006, 4.99, 12.703], [-4.991, 8.313, 12.469], [-4.985, 11.618, 12.695], [-1.637, 4.99, 12.492], [-1.689, 8.336, 12.648], [-8.311, 4.982, 12.468], [1.668, 1.685, 12.492], [1.67, 4.993, 12.564], [1.692, 8.289, 12.465], [4.966, 5.016, 12.464], [-1.66, 1.663, 12.454], [-6.337, 3.027, 15.496], [-1.319, 4.77, 14.501], [-10.234, 6.75, 15.546], [-5.006, 8.303, 14.509], [-8.661, 11.974, 14.451], [1.999, 7.965, 14.452], [-11.86, 8.656, 14.5], [-8.326, 4.969, 14.508], [-3.225, 6.394, 15.547], [-6.95, 10.292, 15.496], [-0.225, 7.009, 15.47], [-1.622, 1.701, 14.511], [-4.428, 11.017, 14.712], [-5.618, 5.557, 14.728], [-9.62, 9.75, 15.468], [-3.678, 3.703, 15.534], [1.673, 4.999, 14.964], [-7.748, 7.729, 15.12], [-2.252, 8.882, 15.126], [-12.928, 6.301, 15.537], [-4.111, 5.224, 17.785], [1.235, 6.493, 17.649], [-8.072, 9.186, 17.691], [-9.396, 3.919, 17.546], [-13.432, 7.889, 17.74], [-2.09, 3.197, 17.742], [-10.137, 11.212, 17.647], [-6.06, 7.232, 17.549], [-0.792, 8.558, 17.692], [-11.406, 5.866, 17.788], [-4.779, 2.523, 17.747], [0.537, 3.864, 17.626], [-8.696, 6.559, 17.707], [-3.418, 7.933, 17.707], [-7.456, 11.85, 17.748], [-1.462, 5.862, 17.714], [-2.756, 0.572, 17.376], [-5.392, 9.883, 17.714], [-6.746, 4.587, 17.715], [-10.769, 8.517, 17.713], [-3.223, 2.1, 20.1], [-11.204, 10.081, 20.1], [-7.214, 6.09, 20.1], [-1.893, 7.42, 20.1], [-5.884, 11.411, 20.1], [-5.218, 4.095, 20.1], [0.102, 5.425, 20.1], [-9.209, 8.086, 20.1], [-3.888, 9.416, 20.1], [-14.53, 6.755, 20.1], [-2.558, 4.76, 20.1], [2.763, 6.09, 20.1], [-6.549, 8.751, 20.1], [-7.879, 3.43, 20.1], [-11.869, 7.42, 20.1], [0.768, 8.086, 20.1], [-0.563, 2.765, 20.1], [-9.874, 5.425, 20.1], [-4.553, 6.755, 20.1], [-8.544, 10.746, 20.1], [-6.327, 2.986, 22.455], [-1.006, 4.317, 22.455], [-10.318, 6.977, 22.455], [-4.997, 8.307, 22.455], [-8.987, 12.298, 22.455], [2.319, 7.642, 22.455], [-12.313, 8.972, 22.455], [-8.322, 4.982, 22.455], [-3.001, 6.312, 22.455], [-6.992, 10.302, 22.455], [-0.341, 6.977, 22.455], [-1.671, 1.656, 22.455], [-4.332, 10.968, 22.455], [-5.662, 5.647, 22.455], [-9.652, 9.637, 22.455], [-3.666, 3.652, 22.455], [1.654, 4.982, 22.455], [-7.657, 7.642, 22.455], [-2.336, 8.972, 22.455], [-12.978, 6.312, 22.455]]}, "structure_relaxed_by_DFT": {"cell_angstrom": [[6.651, 6.651, 0.0], [-13.302, 6.651, 0.0], [0.0, 0.0, 27.955]], "elements": ["Zr", "Zr", "Zr", "Zr", "Zr", "Zr", "Zr", "Zr", "Zr", "Zr", "Zr", "Zr", "C", "C", "C", "C", "C", "C", "C", "C", "C", "C", "C", "C", "Zr", "Zr", "Zr", "Zr", "Zr", "Zr", "Zr", "Zr", "Zr", "Zr", "Zr", "Zr", "C", "C", "C", "C", "C", "C", "C", "C", "C", "C", "C", "C", "Zr", "Zr", "Zr", "Zr", "Zr", "Zr", "Zr", "Zr", "Zr", "Zr", "Zr", "Zr", "C", "C", "C", "C", "C", "C", "C", "C", "C", "C", "C", "C", "Zr", "Zr", "Zr", "Zr", "Zr", "Zr", "Zr", "Zr", "Zr", "Zr", "Zr", "Zr", "C", "C", "C", "C", "C", "C", "C", "C", "C", "C", "C", "C", "Al", "Al", "Al", "Al", "Al", "Al", "Al", "Al", "Al", "Al", "Al", "Al", "Al", "Al", "Al", "Sc", "Sc", "Sc", "Sc", "Sc", "Al", "Al", "Al", "Al", "Al", "Al", "Al", "Al", "Al", "Al", "Al", "Al", "Al", "Al", "Al", "Sc", "Sc", "Sc", "Sc", "Sc", "Al", "Al", "Al", "Al", "Al", "Al", "Al", "Al", "Al", "Al", "Al", "Al", "Al", "Al", "Al", "Sc", "Sc", "Sc", "Sc", "Sc", "Al", "Al", "Al", "Al", "Al", "Al", "Al", "Al", "Al", "Al", "Al", "Al", "Al", "Al", "Al", "Sc", "Sc", "Sc", "Sc", "Sc"], "positions_angstrom": [[-8.314, 8.314, 5.564], [-4.988, 4.988, 5.564], [-4.988, 8.314, 5.564], [-4.988, 11.639, 5.564], [-1.663, 4.988, 5.564], [-1.663, 8.314, 5.564], [-8.314, 4.988, 5.564], [1.663, 1.663, 5.564], [1.663, 4.988, 5.564], [1.663, 8.314, 5.564], [4.988, 4.988, 5.564], [-1.663, 1.663, 5.564], [-9.976, 6.65, 5.5], [0.0, 9.976, 5.5], [-6.651, 6.65, 5.5], [-6.651, 9.976, 5.5], [-3.325, 3.324, 5.5], [-3.325, 6.65, 5.5], [-3.325, 9.976, 5.5], [-6.651, 13.301, 5.5], [0.0, 3.324, 5.5], [0.0, 6.65, 5.5], [-9.976, 9.976, 5.5], [3.326, 6.65, 5.5], [-9.977, 6.651, 7.834], [-6.651, 3.326, 7.834], [-6.651, 6.651, 7.834], [-6.651, 9.977, 7.834], [-3.326, 3.326, 7.834], [-3.326, 6.651, 7.834], [-3.326, 9.977, 7.834], [0.0, 0.0, 7.834], [0.0, 3.326, 7.834], [0.0, 6.651, 7.834], [3.326, 3.326, 7.834], [3.326, 6.651, 7.834], [-8.314, 8.314, 7.834], [-4.988, 4.988, 7.834], [-4.988, 8.314, 7.834], [-4.988, 11.639, 7.834], [-1.663, 4.988, 7.834], [-1.663, 8.314, 7.834], [-8.314, 4.988, 7.834], [1.663, 1.663, 7.834], [1.663, 4.988, 7.834], [1.663, 8.314, 7.834], [4.988, 4.988, 7.834], [-1.663, 1.663, 7.834], [-8.323, 8.316, 10.169], [-4.993, 4.991, 10.172], [-4.99, 8.309, 10.176], [-4.986, 11.635, 10.172], [-1.664, 5.011, 10.175], [-1.661, 8.305, 10.169], [-8.319, 4.986, 10.176], [1.685, 1.662, 10.175], [1.664, 4.99, 10.152], [1.645, 8.315, 10.17], [4.99, 4.971, 10.17], [-1.656, 1.669, 10.15], [-9.978, 6.652, 10.217], [-6.652, 3.316, 10.22], [-6.651, 6.644, 10.172], [-6.661, 9.977, 10.219], [-3.328, 3.335, 10.213], [-3.325, 6.651, 10.217], [-3.333, 9.977, 10.172], [0.009, -0.002, 10.213], [0.01, 3.336, 10.176], [-0.005, 6.659, 10.197], [3.333, 3.321, 10.197], [3.322, 6.648, 10.165], [-9.977, 6.653, 12.526], [-0.004, 9.956, 12.51], [-6.684, 6.663, 12.414], [-6.671, 9.972, 12.511], [-3.3, 3.317, 12.458], [-3.325, 6.651, 12.526], [-3.314, 9.946, 12.414], [-6.661, 13.328, 12.459], [0.027, 3.353, 12.391], [-0.003, 6.652, 12.506], [-9.976, 9.974, 12.505], [3.315, 6.641, 12.366], [-8.3, 8.283, 12.626], [-5.024, 4.998, 12.612], [-5.004, 8.31, 12.48], [-4.979, 11.604, 12.614], [-1.654, 5.009, 12.496], [-1.694, 8.328, 12.63], [-8.318, 4.973, 12.48], [1.683, 1.672, 12.497], [1.666, 4.992, 12.583], [1.686, 8.3, 12.494], [4.974, 5.011, 12.494], [-1.653, 1.673, 12.464], [-6.34, 3.012, 15.588], [-1.405, 4.8, 14.507], [-10.27, 6.668, 15.632], [-5.036, 8.288, 14.53], [-8.645, 11.932, 14.474], [1.957, 7.983, 14.474], [-11.83, 8.575, 14.509], [-8.34, 4.941, 14.53], [-3.313, 6.359, 15.632], [-6.963, 10.287, 15.588], [-0.227, 6.977, 15.571], [-1.54, 1.788, 14.497], [-4.559, 11.082, 14.656], [-5.545, 5.415, 14.653], [-9.65, 9.749, 15.57], [-3.631, 3.617, 15.747], [1.633, 4.958, 14.986], [-7.764, 7.688, 15.214], [-2.288, 8.862, 15.209], [-13.012, 6.347, 15.748], [-4.167, 5.157, 17.982], [1.209, 6.436, 17.812], [-8.145, 9.152, 17.848], [-9.464, 3.83, 17.799], [-13.577, 7.807, 17.976], [-2.172, 3.054, 17.975], [-10.195, 11.19, 17.807], [-6.149, 7.167, 17.797], [-0.83, 8.485, 17.846], [-11.475, 5.813, 17.982], [-4.808, 2.427, 17.923], [0.462, 3.791, 17.835], [-8.775, 6.495, 17.854], [-3.484, 7.855, 17.854], [-7.551, 11.823, 17.924], [-1.522, 5.778, 17.8], [-2.855, 0.471, 16.696], [-5.468, 9.819, 17.859], [-6.811, 4.511, 17.856], [-10.853, 8.459, 17.798], [-3.292, 2.035, 20.279], [-11.273, 10.016, 20.279], [-7.282, 6.025, 20.279], [-1.962, 7.355, 20.279], [-5.952, 11.346, 20.279], [-5.287, 4.03, 20.279], [0.034, 5.36, 20.279], [-9.278, 8.02, 20.279], [-3.957, 9.351, 20.279], [-14.598, 6.69, 20.279], [-2.627, 4.695, 20.279], [2.694, 6.025, 20.279], [-6.617, 8.686, 20.279], [-7.947, 3.365, 20.279], [-11.938, 7.355, 20.279], [0.699, 8.02, 20.279], [-0.631, 2.7, 20.279], [-9.943, 5.36, 20.279], [-4.622, 6.69, 20.279], [-8.612, 10.681, 20.279], [-6.396, 2.921, 22.634], [-1.075, 4.252, 22.634], [-10.386, 6.912, 22.634], [-5.065, 8.242, 22.634], [-9.056, 12.233, 22.634], [2.251, 7.577, 22.634], [-12.381, 8.907, 22.634], [-8.391, 4.917, 22.634], [-3.07, 6.247, 22.634], [-7.061, 10.238, 22.634], [-0.41, 6.912, 22.634], [-1.74, 1.591, 22.634], [-4.4, 10.903, 22.634], [-5.73, 5.582, 22.634], [-9.721, 9.572, 22.634], [-3.735, 3.586, 22.634], [1.586, 4.917, 22.634], [-7.726, 7.577, 22.634], [-2.405, 8.907, 22.634], [-13.046, 6.247, 22.634]]}, "run_times": ["search of a film's placings with PET-MAD (176 atoms): 309 s on 16 vCPUs (AMD EPYC).", "r²SCAN+rVV10 relaxation of a slab, 5 runs (80 to 176 atoms): 79 to 739 s each on 16 vCPUs (AMD EPYC)."]}